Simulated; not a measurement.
{"formula": "CsBr", "space_group": "Pm-3m", "property": "cell", "units": {"volume": "Å³ per atom", "a": "Å"}, "notes": ["A calculated cell leaves out zero-point and thermal expansion, unless its method names them.", "The starting structure is a measured one from the Crystallography Open Database, with 2 atoms in the primitive cell.", "A method without structure_from relaxed the crystal itself. Its time sums all of its runs on this crystal, with any search of magnetic orders. A method with structure_from starts from that ground state, whose runs its time leaves out, and so does one with relaxed_again_from, which then relaxes the crystal by its own method. Runs on elements and free atoms, which many crystals share, are mostly left out too. Machines differ, so like runs' times can differ severalfold. K-points are counted before symmetry."], "calculated": {"the local density approximation": [{"method": "LDA", "program": "our DFT code", "values": {"volume": 35.47, "a": 4.14}, "vCPU_hours": 0.023, "longest_run": "Our DFT code, LDA relaxation (2 atoms, 108 k-points, 6 steps): 2 s on 4 vCPUs (Intel Xeon)"}], "GGAs": [{"method": "AM05", "program": "VASP 6.6.1", "values": {"volume": 40.84, "a": 4.339}}, {"method": "BLYP", "program": "our DFT code", "values": {"volume": 46.12, "a": 4.518}, "vCPU_hours": 0.026, "longest_run": "Our DFT code, BLYP relaxation (2 atoms, 108 k-points, 8 steps): 4 s on 4 vCPUs (Intel Xeon)"}, {"method": "PBE", "program": "VASP 6.6.1", "values": {"volume": 42.27, "a": 4.389}}, {"method": "PBE", "program": "our DFT code", "values": {"volume": 42.3, "a": 4.39}, "vCPU_hours": 0.023, "longest_run": "Our DFT code, PBE relaxation (2 atoms, 108 k-points, 5 steps): 2 s on 4 vCPUs (Intel Xeon)"}, {"method": "PBEsol", "program": "our DFT code", "values": {"volume": 38.17, "a": 4.242}, "vCPU_hours": 0.023, "longest_run": "Our DFT code, PBEsol relaxation (2 atoms, 108 k-points, 5 steps): 2 s on 4 vCPUs (Intel Xeon)"}, {"method": "PBEsol", "program": "VASP 6.6.1", "values": {"volume": 38.16, "a": 4.242}}, {"method": "revPBE", "program": "our DFT code", "values": {"volume": 46.74, "a": 4.538}, "vCPU_hours": 0.024, "longest_run": "Our DFT code, revPBE relaxation (2 atoms, 108 k-points, 8 steps): 3 s on 4 vCPUs (Intel Xeon)"}, {"method": "RPBE", "program": "our DFT code", "values": {"volume": 47.99, "a": 4.578}, "vCPU_hours": 0.024, "longest_run": "Our DFT code, RPBE relaxation (2 atoms, 108 k-points, 7 steps): 3 s on 4 vCPUs (Intel Xeon)"}, {"method": "PBEsol, at 300 K with vibrations, on the crystal relaxed again in that", "program": "Our DFT code; the learned potential PET-OMAD; the learned potential PET-MAD; the learned potential PET-OMat", "relaxed_again_from": "r²SCAN+rVV10", "calculation": "quasi-harmonic phonons", "notes": ["Learned potentials only chose its wavevectors and screened its stability."], "values": {"volume": 40.06}, "details": {"volume": "and 38.18 without them"}, "vCPU_hours": 0.14, "longest_run": "Our DFT code, PBEsol single point (8 atoms, 48 k-points): 7 s on 4 vCPUs (Intel Xeon)"}], "GGAs with dispersion forces": [{"method": "BEEF-vdW", "program": "VASP 6.6.1", "values": {"volume": 44.33, "a": 4.459}}, {"method": "optB86b-vdW", "program": "VASP 6.6.1", "values": {"volume": 38.72, "a": 4.263}}, {"method": "optB88-vdW", "program": "VASP 6.6.1", "values": {"volume": 39.18, "a": 4.279}}, {"method": "PBE+D3", "program": "our DFT code", "values": {"volume": 39.85, "a": 4.304}, "vCPU_hours": 0.024, "longest_run": "Our DFT code, PBE+D3 relaxation (2 atoms, 108 k-points, 4 steps): 2 s on 4 vCPUs (AMD EPYC)"}, {"method": "rev-vdW-DF2", "program": "VASP 6.6.1", "values": {"volume": 38.98, "a": 4.272}}, {"method": "revPBE+D3", "program": "our DFT code", "values": {"volume": 41.55, "a": 4.364}, "vCPU_hours": 0.023, "longest_run": "Our DFT code, revPBE+D3 relaxation (2 atoms, 108 k-points, 5 steps): 2 s on 4 vCPUs (Intel Xeon)"}, {"method": "rVV10", "program": "VASP 6.6.1", "values": {"volume": 39.13, "a": 4.278}}, {"method": "vdW-DF-cx", "program": "VASP 6.6.1", "values": {"volume": 38.45, "a": 4.253}}, {"method": "vdW-DF2", "program": "VASP 6.6.1", "values": {"volume": 42.82, "a": 4.408}}, {"method": "vdW-DF3-opt2", "program": "VASP 6.6.1", "values": {"volume": 38.33, "a": 4.248}}], "meta-GGAs": [{"method": "LAK", "program": "VASP 6.6.1", "values": {"volume": 40.35, "a": 4.321}}, {"method": "MS2", "program": "VASP 6.6.1", "values": {"volume": 40.35, "a": 4.321}}, {"method": "revTPSS", "program": "VASP 6.6.1", "values": {"volume": 40.58, "a": 4.329}}, {"method": "r²SCAN", "program": "our DFT code", "values": {"volume": 40.42, "a": 4.324}, "vCPU_hours": 0.027, "longest_run": "Our DFT code, r²SCAN relaxation (2 atoms, 108 k-points, 4 steps): 3 s on 4 vCPUs (Intel Xeon)"}, {"method": "r²SCAN", "program": "VASP 6.6.1", "values": {"volume": 40.38, "a": 4.322}}, {"method": "r²SCAN", "program": "ABINIT 10.8.3", "values": {"volume": 40.58, "a": 4.33}}, {"method": "r²SCAN+D3", "program": "our DFT code", "values": {"volume": 39.34, "a": 4.285}, "vCPU_hours": 0.028, "longest_run": "Our DFT code, r²SCAN+D3 relaxation (2 atoms, 108 k-points, 5 steps): 3 s on 4 vCPUs (Intel Xeon)"}, {"method": "r²SCAN+D4", "program": "our DFT code", "values": {"volume": 39.83, "a": 4.303}, "vCPU_hours": 0.024, "longest_run": "Our DFT code, r²SCAN+D4 single point (2 atoms, 108 k-points, spin-polarised): 2 s on 4 vCPUs (Intel Xeon)"}, {"method": "r²SCAN+rVV10", "program": "our DFT code", "values": {"volume": 38.67, "a": 4.261}, "vCPU_hours": 0.04, "longest_run": "Our DFT code, r²SCAN+rVV10 relaxation (2 atoms, 500 k-points, 4 steps): 8 s on 4 vCPUs (Intel Xeon 6975P-C)"}, {"method": "r²SCAN-L", "program": "VASP 6.6.1", "values": {"volume": 39.83, "a": 4.303}}, {"method": "SCAN", "program": "VASP 6.6.1", "values": {"volume": 39.81, "a": 4.302}}, {"method": "r²SCAN+rVV10, at 300 K with vibrations", "program": "Our DFT code; the learned potential PET-OMAD; the learned potential PET-MAD; the learned potential PET-OMat", "structure_from": "r²SCAN+rVV10", "calculation": "quasi-harmonic phonons", "notes": ["Learned potentials only chose its wavevectors and screened its stability."], "values": {"volume": 40.09}, "details": {"volume": "and 38.67 without them"}, "vCPU_hours": 2.2, "longest_run": "Our DFT code, r²SCAN+rVV10 single point (8 atoms, 36 k-points): 4.8 min on 4 vCPUs (Intel Xeon)"}], "hybrid functionals": [{"method": "B3LYP", "program": "our DFT code", "values": {"volume": 44.22, "a": 4.455}, "vCPU_hours": 0.22, "longest_run": "Our DFT code, B3LYP relaxation (2 atoms, 54 k-points, 5 steps): 39 s on 16 vCPUs (Intel Xeon)"}, {"method": "HSE06", "program": "our DFT code", "values": {"volume": 41.36, "a": 4.357}, "vCPU_hours": 0.084, "longest_run": "Our DFT code, HSE06 relaxation (2 atoms, 54 k-points, 4 steps): 9 s on 16 vCPUs (Intel Xeon)"}, {"method": "HSE06", "program": "VASP 6.6.1", "values": {"volume": 40.92, "a": 4.342}}, {"method": "HSE06+D3", "program": "our DFT code", "values": {"volume": 37.93, "a": 4.233}, "vCPU_hours": 0.14, "longest_run": "Our DFT code, HSE06 single point with band energies (2 atoms, 5×5×5 k-mesh, bands at 2 k-points): 14 s on 16 vCPUs (Intel Xeon)"}, {"method": "HSEsol", "program": "our DFT code", "values": {"volume": 38.35, "a": 4.249}, "vCPU_hours": 0.088, "longest_run": "Our DFT code, HSEsol relaxation (2 atoms, 54 k-points, 5 steps): 10 s on 16 vCPUs (Intel Xeon)"}, {"method": "PBE0", "program": "our DFT code", "values": {"volume": 41.18, "a": 4.351}, "vCPU_hours": 0.086, "longest_run": "Our DFT code, PBE0 relaxation (2 atoms, 54 k-points, 4 steps): 8 s on 16 vCPUs (Intel Xeon)"}, {"method": "r²SCAN0", "program": "our DFT code", "values": {"volume": 40.03, "a": 4.31}, "vCPU_hours": 0.51, "longest_run": "Our DFT code, r²SCAN0 relaxation (2 atoms, 54 k-points, 4 steps): 58 s on 16 vCPUs (Intel Xeon)"}, {"method": "r²SCANh", "program": "our DFT code", "values": {"volume": 40.27, "a": 4.319}, "vCPU_hours": 0.083, "longest_run": "Our DFT code, r²SCANh relaxation (2 atoms, 54 k-points, 4 steps): 8 s on 16 vCPUs (Intel Xeon)"}], "quantum Monte Carlo and coupled clusters": [{"method": "AFQMC", "program": "Our DFT code; VASP 6.6.1", "structure_from": "r²SCAN+rVV10", "calculation": "AFQMC on the volume", "qualified_as": {"volume": "in a supercell of 4 atoms, carried to the infinite crystal by the RPA"}, "uncertainty_of_the_calculation": {"volume": 0.6}, "notes": ["Our DFT code calculated the energy by auxiliary-field quantum Monte Carlo (AFQMC) at 34.99, 38.67 and 42.74 Å³ per atom, in a supercell of 4 atoms at one k-point, with a basis made from PBEsol's orbitals. VASP carried it to the infinite crystal by the random-phase approximation (RPA) on Hartree–Fock orbitals."], "values": {"volume": 38.09}}]}, "without_a_value": [{"methods": ["OFR2 in VASP"], "why": "Our set-up doesn't run it."}]}